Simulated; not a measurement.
{"formula": "MnNi4Au", "space_group": "F-43m", "property": "relaxed structure and formation energy", "method": {"name": "r²SCAN", "program": "dft", "known_error": "On magnetic metals in our tests, it missed measured formation enthalpies by 0.08 eV per atom and volumes by 2% on average. Its competing phases and elements may have used any of our builds. Put on one zero, their energies agreed within 0.13 meV per atom in nine of ten, but about one magnetic run in fifty ended in another state."}, "notes": ["A learned potential took the relaxation's first steps, and DFT finished it. No distortion of lower symmetry was looked for, except any that an order of spins or orbitals brings, so the crystal may be unstable against one.", "The values with spin–orbit coupling rest on a further run, with no atom moved and the spins started along c. All the others leave it out.", "The hull is built from a list of measured and predicted phases of these elements, in the same method. Most of those were relaxed by a learned potential and then loosely by DFT, which in a few left the potential's cell as it was.", "In our tests the cohesive energies of 22 transition metals missed by 0.4 eV per atom on average, and a compound carries its elements' errors in proportion.", "The states at the Fermi level are averaged over about 0.1 eV.", "The formation energy is relative to antiferromagnetic δ-Mn (lower in r²SCAN than its usual form), ferromagnetic fcc Ni and fcc Au.", "Our list of phases has no other structure of this formula, so none was compared.", "r²SCAN can give a metal moments that are too large, or that the real one lacks, and can choose the wrong order."], "values": {"formation_energy_eV_per_atom": -0.056, "energy_above_hull_meV_per_atom": 87, "cohesive_energy_eV_per_atom": 4.27, "band_gap_eV": 0.0, "states_at_fermi_level_per_eV_per_atom": 0.89, "unenhanced_sommerfeld_coefficient_mJ_per_K2_per_mol_of_atoms": 2.09, "density_g_per_cm3": 10.94, "volume_Å3_per_atom": 12.31, "magnetic_order": "ferromagnetic", "kind_of_order_is_decided_in_this_method": true, "net_moment_μB_per_formula_unit": 6.28, "formation_energy_with_spin_orbit_eV_per_atom": -0.065, "band_gap_with_spin_orbit_eV": 0.0, "states_at_fermi_level_with_spin_orbit_per_eV_per_atom": 0.9, "dimensions_of_bonding": 3, "is_polar": false, "nearest_neighbours_Å": {"Ni–Ni": 2.35, "Mn–Ni": 2.76, "Ni–Au": 2.76}, "neighbours": {"Mn": "12 Ni at 2.76 Å and 4 Au at 2.88 Å", "Ni": "6 Ni (3 at 2.35 and 3 at 2.36 Å), 3 Au at 2.76 Å and 3 Mn at 2.76 Å [icosahedron]", "Au": "12 Ni at 2.76 Å and 4 Mn at 2.88 Å"}, "lowest_mixture_of_other_formulas": [{"formula": "MnNi3", "space_group": "Pm-3m", "share_of_atoms": 0.5, "formation_energy_eV_per_atom": -0.203, "structure_is_from": "the Materials Project"}, {"formula": "Ni", "share_of_atoms": 0.292}, {"formula": "MnAu4", "space_group": "I4/m", "share_of_atoms": 0.208, "formation_energy_eV_per_atom": -0.199, "structure_is_from": "the Materials Project"}], "energy_above_that_mixture_meV_per_atom": 87}, "structure": {"cell": {"a": 6.66}, "sites": [["Mn", "4a", 0, 0, 0], ["Ni", "16e", 0.6249, 0.6249, 0.6249], ["Au", "4c", 0.25, 0.25, 0.25]], "relaxed_in": "r²SCAN", "before_relaxation": {"source": "a calculated one from the Alexandria database", "space_group": "F-43m", "cell": {"a": 6.714}, "sites": [["Mn", "4a", 0, 0, 0], ["Ni", "16e", 0.6251, 0.6251, 0.6251], ["Au", "4c", 0.25, 0.25, 0.25]]}}, "run_times": {"relaxation_and_ground_state": ["The learned potential PET-OMat, first guess at the structure, which DFT may not use (6 atoms): 9 s on 4 vCPUs (AMD EPYC).", "r²SCAN single point, 6 runs (spin-polarised): from 7 s (6 atoms, 5×5×5 k-mesh) to 50 s (12 atoms, 432 k-points, light settings) on 4 vCPUs (AMD EPYC), summing to 1.8 min.", "r²SCAN single point, 5 runs (spin-polarised): from 14 s (12 atoms, 432 k-points, light settings) to 44 s (24 atoms, 392 k-points) on 16 vCPUs (AMD EPYC), summing to 2.7 min.", "r²SCAN relaxation (6 atoms, 8×8×8 k-mesh, spin-polarised, 4 steps): 15 s on 4 vCPUs (AMD EPYC).", "r²SCAN relaxation, 2 runs (spin-polarised): 23 s (12 atoms, 256 k-points, 5 steps) and 59 s (24 atoms, 128 k-points, 6 steps) on 16 vCPUs (AMD EPYC).", "r²SCAN single point (6 atoms, 9×9×9 k-mesh, spin-polarised, light settings): 1.9 min on 4 vCPUs (AMD EPYC).", "r²SCAN single point with band energies (6 atoms, 11×11×11 k-mesh, bands at 108 k-points, spin-polarised): 30 s on 4 vCPUs (AMD EPYC).", "r²SCAN single point with density of states (6 atoms, 6×6×6 k-mesh, 12×12×12 k-mesh for the density of states, spin-polarised): 14 s on 4 vCPUs (AMD EPYC).", "r²SCAN+SOC single point with density of states (6 atoms, 6×6×6 k-mesh, 12×12×12 k-mesh for the density of states): 32 s on 16 vCPUs (AMD EPYC).", "Together these used 94 vCPU-minutes."]}}